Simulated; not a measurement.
{"formula": "Ca2Sb2S5", "space_group": "P2_1/c", "property": "Seebeck coefficient against doping and temperature", "of": {"carriers": "holes"}, "method": {"name": "Boltzmann equation at a constant relaxation time, on HSE06's bands with spin–orbit coupling, as our own script fitted them to its levels and r²SCAN's", "program": "The DFT code and BoltzTraP2 26.3.1", "known_error": "In our only tests with gaps over 1 eV in r²SCAN, on three oxides and TiCoSb, whose gaps reach 2.2 eV, it fell short of all 14 measured coefficients, typically by a third. Our checks add no k-points between the lines that a note describes, so a value can occasionally be off by several times what they show, above all where many bands cross near an edge, as in a supercell."}, "notes": ["Each mass is that of one parabolic band with as many holes and the same conductivity or Seebeck coefficient.", "While one sign of carrier conducts, the coefficient depends on how the relaxation time changes with energy, and not on its length. The second set of values has scattering in proportion to the density of states, which in doped crystals missed measurements by more, nearly always falling short, and sometimes had the wrong sign.", "The highest power factor is sought among the dopings of 10¹⁷ to 10²¹ per cm³ that give the coefficient the carriers' own sign, and leave the Fermi level within 0.5 eV of the gap.", "Doping only moves the Fermi level in the static crystal's bands, which is crude at 10²¹ per cm³. Phonon drag and polarons are left out, and whether the crystal can be so doped or so heated isn't calculated.", "The remaining notes are on the crystal's structure and ground state.", "The gap in r²SCAN+rVV10 is typically 20 to 30% too narrow, by our tests."], "caution": "Some of these results are doubtful; see the notes after them.", "values": {"net_doping_per_cm3": [1e+18, 1e+19, 1e+20, 1e+21], "seebeck_coefficient_microvolt_per_K": {"300 K": [490, 292, 104, 36], "600 K": [563, 366, 176, 60], "900 K": [619, 421, 229, 83]}, "seebeck_coefficient_with_scattering_by_density_of_states_microvolt_per_K": {"300 K": [476, 278, 84, 11], "600 K": [528, 330, 131, 6], "900 K": [566, 368, 171, 19]}, "seebeck_coefficient_by_axis_microvolt_per_K": {"best conducting": {"300 K": [493, 295, 108, 43], "600 K": [573, 375, 187, 68], "900 K": [631, 433, 242, 86]}, "second": {"300 K": [486, 287, 95, -15], "600 K": [542, 344, 147, 9], "900 K": [584, 386, 190, 55]}, "third": {"300 K": [null, null, null, null], "600 K": [null, null, null, null], "900 K": [null, null, null, null]}}, "conductivity_over_relaxation_time_1e18_per_ohm_m_s": {"300 K": [0.065, 0.64, 6.0, 32], "600 K": [0.056, 0.56, 5.2, 30], "900 K": [0.046, 0.46, 4.3, 28]}, "conductivity_over_relaxation_time_by_axis_1e18_per_ohm_m_s": {"best conducting": {"300 K": [0.13, 1.3, 12, 81], "600 K": [0.12, 1.2, 11, 77], "900 K": [0.1, 1.0, 9.6, 70]}, "second": {"300 K": [0.066, 0.66, 5.9, 12], "600 K": [0.052, 0.52, 4.6, 12], "900 K": [0.038, 0.37, 3.3, 13]}, "third": {"300 K": [null, null, null, null], "600 K": [null, null, null, null], "900 K": [null, null, null, null]}}, "undoped_seebeck_coefficient_microvolt_per_K": {"900 K": -262}, "undoped_seebeck_coefficient_with_scattering_by_density_of_states_microvolt_per_K": {"900 K": -202}, "undoped_seebeck_coefficient_by_axis_microvolt_per_K": {"best conducting": {"900 K": -889}, "second": {"900 K": 1015}, "third": {"900 K": null}}, "undoped_conductivity_over_relaxation_time_1e18_per_ohm_m_s": {"900 K": 4.2e-05}, "undoped_conductivity_over_relaxation_time_by_axis_1e18_per_ohm_m_s": {"best conducting": {"900 K": 8.4e-05}, "second": {"900 K": 4.1e-05}, "third": {"900 K": null}}, "undoped_carriers_of_each_sign_per_cm3": {"900 K": 360000000000000.0}, "fermi_level_below_the_valence_band_top_eV": {"300 K": [-0.09, -0.03, 0.06, 0.28], "600 K": [-0.23, -0.11, 0.03, 0.27], "900 K": [-0.4, -0.22, -0.02, 0.25]}, "conductivity_mass_in_electron_masses": {"300 K": [0.44, 0.44, 0.47, 0.89], "600 K": [0.5, 0.5, 0.54, 0.93], "900 K": [0.61, 0.61, 0.65, 1.0]}, "seebeck_mass_in_electron_masses": {"300 K": [0.98, 0.96, 0.81, 1.2], "600 K": [0.86, 0.86, 0.83, 1.0], "900 K": [0.88, 0.88, 0.88, 0.96]}, "highest_power_factor_over_relaxation_time_1e10_W_per_m_K2_s": {"300 K": 7.8, "600 K": 16, "900 K": 26}, "doping_at_that_power_factor_per_cm3": {"300 K": 4e+19, "600 K": 1e+20, "900 K": 3e+20}, "seebeck_coefficient_at_that_power_factor_microvolt_per_K": {"300 K": 169, "600 K": 161, "900 K": 157}, "gap_of_these_bands_eV": 2.04}, "structure": {"cell": {"a": 15.04, "b": 5.689, "c": 11.33, "beta": 111.17}, "sites": [["Ca", "4e", 0.1059, 0.2211, 0.3068], ["Ca", "4e", 0.3342, 0.231, 0.1672], ["Sb", "4e", 0.124, 0.7421, 0.5721], ["Sb", "4e", 0.3846, 0.6596, 0.9467], ["S", "4e", 0.0976, 0.7225, 0.2754], ["S", "4e", 0.1209, 0.191, 0.0633], ["S", "4e", 0.2983, 0.7309, 0.1581], ["S", "4e", 0.3044, 0.2206, 0.4033], ["S", "4e", 0.4998, 0.0111, 0.6534]], "relaxed_in": "r²SCAN+rVV10", "starting_structure": "a measured one from the Crystallography Open Database"}, "ground_state": {"method": "r²SCAN+rVV10", "program": "dft", "energy_above_hull_meV_per_atom": 1, "magnetic_order": "none"}, "notes_on_the_results": {"notes": ["The bands are r²SCAN's, corrected by a fit to HSE06's own levels at 34 k-points. Near the edges the fit misses a point that is left out of it by about 3 meV, on average.", "The bands have a gap of 2.04 eV, against a gap of 1.72 eV in r²SCAN with spin–orbit coupling.", "The sums count the calculated bands' states within 1.2 eV of the band edges, with BoltzTraP2's limit on the Fermi function's argument (fd._FD_XMAX) set to 60. For the second set, our script finds the mean squared velocity at each energy in bins of 0.005 meV, on up to eight randomly shifted k-meshes.", "BoltzTraP2 interpolated the bands from 737 k-points that symmetry leaves distinct, and misses further points near the edges by about 1 meV. The crystal's lattice planes lie up to 14.0 Å apart, so each k-point near a band edge was put on a line of 16 across the zone, at right angles to those planes. As a check, the sums were repeated with lines of half as many, and with a Fourier series that is smoother from one line to the next, each time with other random shifts. That changes the given tables of Seebeck coefficients and conductivities by 4% or less, with a coefficient's size taken as at least 86 μV/K and at most 500. Any that it changes by over 5%, or doesn't give, is null, as is an axis's coefficient wherever its conductivity is. So is any mass or power factor that rests on one, or itself changes by over 10%, or whose best doping isn't settled. The values along an axis are null wherever it conducts under 2% as well as the best, since the fit's errors of a few meV can exceed the bands' own dispersion along it.", "The undoped values hang on the gap, and the coefficient above all on the assumption that electrons and holes have the same relaxation time. At 900 K they hold only for a perfect crystal, since a real one's defects can outnumber so few carriers. At 300 and 600 K so few carriers cross the gap that they aren't given.", "The values without an axis are for grains of all orientations side by side. In so low a symmetry the axes are the conductivity's principal ones, which are found anew at each doping and temperature. It can conduct under 5% as well along the third as it does at best, so the coefficient there is of little use."]}, "run_times": {"this_property": ["r²SCAN single point (36 atoms, 12 k-points): 28 s on 4 vCPUs (AMD EPYC).", "r²SCAN single point (36 atoms, 48 k-points): 23 s on 16 vCPUs (AMD EPYC).", "r²SCAN single point with band energies, 6 runs (36 atoms, 12 k-points): from 13 s (bands at 10 k-points) to 52 s (bands at 60 k-points) on 16 vCPUs (AMD EPYC), summing to 2.6 min.", "r²SCAN+SOC single point with band energies, 12 runs (36 atoms, 12 k-points): from 37 s (bands at 4 k-points) to 4.2 min (bands at 34 k-points) on 16 vCPUs, summing to 32 min.", "Gaussian-process model of a hybrid's correction to the bands, 3 runs: 2 to 3 s each on 4 vCPUs (AMD EPYC), summing to 8 s.", "HSE06+SOC single point with band energies, 5 runs (36 atoms, 9 k-points, bands at 6 k-points, light settings): 20 to 28 min each on 8 vCPUs (Intel Xeon), summing to 1.9 h.", "r²SCAN+SOC single point with band energies, 8 runs (36 atoms, 12 k-points): from 2.3 min to 4.3 min (both of those: bands at 48 k-points) on 16 vCPUs (Intel Xeon), summing to 25 min.", "BoltzTraP2, band interpolation and Boltzmann transport, 3 runs (36 atoms, 18 bands): from 15 s to 19 s (both of those: 737 irreducible k-points) on 4 vCPUs (AMD EPYC), summing to 52 s.", "Together these used 31 vCPU-hours."]}}